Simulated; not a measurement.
{"formula": "Ca3Pd", "space_group": "Pnma", "property": "electron–phonon coupling and superconductivity", "method": {"name": "Harmonic phonons and their coupling to the electrons by linear response in r²SCAN, without spin–orbit coupling, and then the isotropic Eliashberg equations, with an assumed μ* of 0.13, the conventional value (arXiv:cond-mat/9604124), which we take at the phonons' root mean square energy", "program": "dft", "known_error": "In our tests on 39 superconductors it gave 0.3 to 5.5 times the measured transition temperature, and typically 1.3 times, on 20 its λ was typically 1.5 times the value inferred from experiment, and a few metals that hardly superconduct, or don't, got transitions of up to 12 K."}, "notes": ["The mesh of phonons stands for a supercell 12 Å wide. The electrons' smearing of 0.4 eV, with which the phonons were calculated, can hide a weak charge-density wave. For the sums over the Fermi surface, the phonons and their coupling were interpolated onto a much denser mesh.", "A transition temperature of zero means that none was found down to 0.1 K."], "caution": "Some of these results are doubtful; see the notes after them.", "values": {"electron_phonon_coupling_lambda": 0.15, "lambda_by_the_element_that_moves": {"Ca": 0.08, "Pd": 0.07}, "three_lowest_branches_share_of_lambda_percent": 24, "most_strongly_coupled_share_of_the_zone_that_gives_half_of_lambda_percent": 47, "superconducting_temperature_K": 0.0, "superconducting_temperature_at_other_mu_star_K": {"0.10": 0, "0.16": 0}, "superconducting_temperature_anisotropic_K": 0.0, "sommerfeld_coefficient_with_phonon_enhancement_mJ_per_K2_per_mol_of_formula_units": 5.9, "states_of_both_spins_at_fermi_level_per_eV_per_atom": 0.54, "plasma_energy_eV": 2.7, "root_mean_square_fermi_speed_1e6_m_per_s": 0.4, "coupling_weighted_logarithmic_mean_phonon_energy_meV": 9.2, "coupling_weighted_root_mean_square_phonon_energy_meV": 13, "lambda_times_mean_square_phonon_energy_meV2": 25, "phonon_energy_below_which_half_of_lambda_lies_meV": 9.2, "highest_phonon_energy_meV": 26}, "structure": {"cell": {"a": 7.716, "b": 9.801, "c": 6.662}, "sites": [["Ca", "4c", 0.0426, 0.25, 0.1456], ["Ca", "8d", 0.1698, 0.0676, 0.6654], ["Pd", "4c", 0.3775, 0.25, 0.9532]], "relaxed_in": "r²SCAN", "starting_structure": "a calculated one from the Materials Project"}, "ground_state": {"method": "r²SCAN", "program": "dft", "energy_above_hull_meV_per_atom": 0, "magnetic_order": "none"}, "notes_on_the_results": {"notes": ["The density of states is averaged over much less than 0.1 eV, and a mean over that range differs from it.", "With an eighth of the points on the mesh for the Fermi surface, λ comes out within 1%. The full mesh's density of states is within 3% of the converged one. The phonons' own mesh wasn't refined. At q = (0, 0.5, 0), q = (0, 0.5, 0.5), q = (0.5, 0, 0), q = (0.5, 0, 0.5), q = (0.5, 0.5, 0) and q = (0.5, 0.5, 0.5) in the reciprocal axes of the cell that is given, where a distortion would double the primitive cell, the phonons are merely interpolated, so an instability there could be missed."]}, "run_times": {"this_property": ["r²SCAN single point (16 atoms, 24 k-points): 13 s on 4 vCPUs (Intel Xeon).", "r²SCAN single point (16 atoms, 180 k-points): 22 s on 16 vCPUs (Intel Xeon).", "r²SCAN relaxation (16 atoms, 72 k-points, 2 steps): 13 s on 16 vCPUs (Intel Xeon).", "r²SCAN DFPT electron–phonon coupling with its ground state, Boltzmann resistivity and Eliashberg equations (16 atoms, 108 k-points, 4-point q-mesh, 2,048-point fine k- and q-mesh): 63 min on 60 vCPUs (AMD EPYC).", "Together these used 63 vCPU-hours."]}}